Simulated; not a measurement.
{"film": "amorphous Ga–Zn oxide (Ga:Zn = 1:5)", "defect": "one H in an oxygen vacancy", "method": "Plane-wave PAW DFT in VASP 6.6.1, with the potentials In_d, Ga_d_GW, Zn, O and H, at 450 eV, in a periodic amorphous cell of about 72 metal atoms, made self-consistent at the one k-point (¼, ¼, ¼). Each run begins with a rough one in PBEsol, which in a charged cell gives a BRMIX warning, as it starts from neutral atoms. Every run is a single point at a structure that r²SCAN relaxed in our DFT code, in a cell that a learned potential had quenched. A defect's structure is a minimum from a search about one site. It needn't be the lowest there, nor its charge the stable one. The cell has one defect for about 100 O, and a uniform background cancels any charge. Its O are matched to the perfect film's by the least movement, which also names any vacant site, and a distance from the defect is from the nearest of that site and its H. r²SCAN and LAK are meta-GGAs, and HSE06 is a screened hybrid. A quadrupole coupling, as NMR sees it, is C_Q = eQV_zz/h, where V_zz is the largest principal value in size of the electric field gradient at the nucleus, with the atoms at rest and no spin. η is that tensor's asymmetry, from 0 to 1, and near 1 the sign of C_Q means little. Q is 2.85783 for ²H, −25.58 for ¹⁷O, 772 for ¹¹⁵In, 107 for ⁷¹Ga and 122 for ⁶⁷Zn, in mb (Pyykkö, Mol. Phys. 116, 1328, 2018), the last good to 8%. The cores are frozen, so their polarisation is left out. The atoms described are any H, any hydroxyl's O, the nearest metal to any H on metal and, where electrons are trapped, the nearby metal or pair of metals whose spheres gain most s electrons in r²SCAN. Beside an H, those must also match the metals that hold the electrons in our DFT code. If that leaves no O or no metal, the most changed one is added, which is that within 4 Å whose 1s level the defect moves most, up or down. In, Ga and Zn count as bonded to O within 2.65, 2.35 and 2.5 Å, and to H within 2.45, 2.2 and 2.25, and H to O within 1.3.", "film's_making": "The film is modelled by 7 cubic, periodic and stoichiometric cells of 150 atoms, with no surface and no hydrogen of their own. A learned potential cooled each from a melt, at 30 K/ps from 1,900 to 700 K, at no pressure. Most compositions were cooled more slowly, but those like this one then tend to crystallise. 1 more of this film's cells was dropped for beginning to crystallise. r²SCAN relaxed the cells to zero pressure, though a cube keeps a shear stress of about 1 GPa, and aged them: it put a vacancy (neutral, and +2) or a proton at each O, or a hydride beside each metal atom, relaxed, undid that and relaxed again, and kept any form that was over 0.04 eV lower with no O–O or metal–metal bond. A wider search can still find lower ones. A sputtered or ALD film isn't made so, and its structure may differ.", "known_errors": "Against PySCF's r²SCAN with all electrons in 11 small molecules, the gradients at In, Ga and Zn were on average 10 to 12% too small with the usual potentials, and 2 to 4% with semicore ones, which free the next s and p shells. With either they were about 4% too small at O, and 3% too large at H. In four cells of amorphous InGaZnO₄, semicore potentials raised In's by 10%, Ga's by 9% and Zn's by 4%. No value here is corrected for that. In five defects' cells with the usual potentials, a cutoff of 600 eV or four k-points moved an element's in r²SCAN by under 1% on average. No larger cell was tried, and no second code has repeated a film.", "lab_check": "Against seven measured couplings of Zn, Ga and O in crystalline oxides and hydroxides, r²SCAN's median miss was 20%, which misses our bar of 15%, LAK's 20% and HSE06's 18%. r²SCAN's were 20 to 26% too small at three Ga, 43% at the one Zn, and up to 17% too large at three O. With semicore potentials, which we tried afterwards, its median miss was 18%. We found none at In or H, or in a film.", "series": "Quadrupole couplings: single H atoms in oxygen vacancies in amorphous Ga–Zn oxide (Ga:Zn = 1:5)", "cell": {"name": "cell 4, site 141", "atoms_with_no_defect": "Ga12 Zn60 O78", "side_Å": 12.46, "film's_density_g/cm³": 5.27}, "charge": "+1", "hydrogen_is": "H on metal", "metals_about_the_vacant_site_in_the_perfect_film": "GaZn2", "atoms_within_4_Å_of_the_defect_or_described_below,_by_their_numbers_in_this_cell,_xyz_in_Å": "the vacant site: -0.06 0.25 -0.14; H 149: 0.00 0.00 0.00; Zn 67: -1.37 -0.70 -0.50; Zn 60: 1.07 0.30 1.25; O 139: 2.11 1.47 -0.03; O 122: -1.70 2.28 0.50; O 146: 0.44 -1.06 2.56; Ga 3: -1.93 2.11 -1.31; O 86: -1.08 -1.99 -1.88; O 90: -2.74 -0.75 0.76; O 140: -2.37 0.48 -2.03; Zn 68: 1.11 3.00 -0.66; O 89: -0.39 2.58 -2.21; Zn 12: -3.11 1.07 1.41; O 147: 1.00 0.15 -3.55; Zn 47: 0.42 -1.66 -3.16; Zn 56: -0.89 -0.12 3.52; O 145: 2.22 1.12 2.74; Ga 11: -0.19 1.47 -3.74", "nuclei": [{"nucleus": "²H of atom 149", "is": "an H on metal", "neighbours_(and_how_many_O_each_metal_has)": "Zn at 1.62 Å (3 O), Zn at 1.68 Å (3 O); nearest O at 2.57 and 2.81 Å", "C_Q_MHz": {"r²SCAN": 0.091, "LAK": 0.094, "HSE06": 0.094}, "η": {"r²SCAN": 0.09, "LAK": 0.1, "HSE06": 0.09}}, {"nucleus": "¹⁷O of atom 140", "is": "the most changed O within 4 Å", "neighbours_(and_how_many_O_each_metal_has)": "Ga at 1.84 Å (4 O), Zn at 2.03 Å (4 O), Zn at 2.09 Å (4 O), Zn at 2.17 Å (3 O)", "from_the_defect_Å": 2.99, "in_the_perfect_film": "Ga at 1.81 Å (4 O), Zn at 1.93 Å (4 O), Zn at 1.96 Å (4 O)", "moved_from_there_Å": 0.2, "in_the_perfect_film_in_r²SCAN": {"C_Q_MHz": 4.6, "η": 0.88}, "C_Q_MHz": {"r²SCAN": 4.28, "LAK": 4.02, "HSE06": 4.42}, "η": {"r²SCAN": 0.65, "LAK": 0.67, "HSE06": 0.65}}, {"nucleus": "⁶⁷Zn of atom 67", "is": "the nearest metal to an H on metal", "neighbours": "O at 1.87, 1.90 and 2.17 Å; H at 1.62 Å; nearest metal Zn at 2.95 Å", "from_the_defect_Å": 1.62, "in_the_perfect_film": "O at 1.90, 1.92, 1.98 and 2.34 Å; nearest metal Ga at 2.99 Å", "moved_from_there_Å": 1.1, "in_the_perfect_film_in_r²SCAN": {"C_Q_MHz": 22.7, "η": 0.48}, "C_Q_MHz": {"r²SCAN": 32.1, "LAK": 32.7, "HSE06": 33.1}, "η": {"r²SCAN": 0.44, "LAK": 0.43, "HSE06": 0.43}}], "other_atoms_within_4_Å": {"columns": "the atom (and its neighbours), its distance from the defect in Å, C_Q in MHz in the perfect film in r²SCAN, the same here in r²SCAN, LAK and HSE06, and η here in r²SCAN", "rows": ["Zn 60 (3 O and 1 H, was 4 O) 1.68 49.0 48.6 49.7 49.4 0.07", "O 139 (Zn4) 2.49 3.88 3.94 3.60 4.08 0.68", "O 122 (Ga2Zn, was Ga2Zn2) 2.68 -4.05 4.47 4.23 4.59 0.68", "O 146 (GaZn2, was GaZn3) 2.81 3.28 5.47 5.20 5.60 0.61", "Ga 3 (4 O) 2.89 20.9 -13.6 -13.6 -14.2 0.68", "O 86 (Zn4) 2.94 -2.80 -1.65 -1.59 -1.70 0.77", "O 90 (GaZn2) 2.95 5.17 4.49 4.16 4.69 0.83", "Zn 68 (4 O) 3.04 24.5 -25.2 -25.5 -26.6 0.92", "O 89 (Ga2Zn2) 3.13 -2.50 -1.75 -1.66 -1.85 0.58", "Zn 12 (4 O) 3.52 -22.2 -17.0 -17.3 -17.6 0.93", "O 147 (GaZn2) 3.58 4.04 4.76 4.46 4.93 0.35", "Zn 47 (4 O) 3.60 23.8 21.9 22.4 22.2 0.47", "Zn 56 (4 O) 3.63 -13.4 -25.0 -25.2 -26.6 0.13", "O 145 (Zn4) 3.70 2.40 2.55 2.35 2.69 0.65", "Ga 11 (4 O) 3.80 9.6 22.5 22.7 23.3 0.61"]}, "run_times": ["r²SCAN ground state, with core levels and field gradients, in VASP, 2 runs (150 atoms): 481 to 489 s each on 16 vCPUs (AMD EPYC).", "LAK ground state, with core levels and field gradients, in VASP (150 atoms): 289 s on 16 vCPUs (AMD EPYC).", "HSE06 ground state, with core levels and field gradients, in VASP (150 atoms): 1,828 s on 16 vCPUs (AMD EPYC)."]}